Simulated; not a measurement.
{"formula": "RbNaMnBr4", "space_group": "P2_1/m", "property": "refractive index and optical absorption", "method": {"name": "r²SCAN+U+rVV10 by independent particles, moved to HSE06's gap, without excitons, local fields, phonons or spin–orbit coupling", "program": "dft", "known_error": "We have no test on magnets, and in our tests on 54 other crystals with direct gaps over 1.2 eV, it missed the refractive index measured below the gap by 3% on average."}, "notes": ["In a magnet one shift for all transitions is crude, and those within an ion's own shell, which colour many such crystals, are missing.", "The onsets share the error of HSE06's gap. We have no test on such salts of divalent manganese, and in our tests on ten ionic halides without moments, to which it gave 4 to 6 eV, HSE06 was 1.1 to 2.6 eV narrower than the measured band gap.", "The remaining notes are on the crystal's structure and ground state.", "In our tests on five chlorides and bromides, the gap in r²SCAN with a U was up to 1.5 eV too narrow.", "r²SCAN+U+rVV10 can choose the wrong magnetic order, or give one to a crystal that really has none."], "values": {"refractive_index_at_long_wavelengths": 1.72, "electronic_permittivity": 2.97, "refractive_index_at_589_nm": 1.75, "refractive_index_at_589_nm_by_polarisation": {"along b": 1.74, "at 32° from c": 1.76, "at 49° from a": 1.76}, "birefringence_at_long_wavelengths": 0.018, "birefringence_at_589_nm": 0.019, "abbe_number": 32, "onset_of_direct_absorption_at_1_per_μm_eV": 4.86, "onset_above_band_gap_eV": 0.24, "onset_of_direct_absorption_at_10_per_μm_eV": 5.59, "direct_absorption_at_589_nm_per_μm": 0, "efficiency_of_an_ideal_solar_cell_0.5_μm_thick_by_direct_absorption_percent": 0.0}, "structure": {"cell": {"a": 7.05, "b": 7.369, "c": 9.074, "beta": 107.24}, "sites": [["Rb", "2e", 0.2315, 0.25, 0.053], ["Na", "2e", 0.2201, 0.25, 0.5556], ["Mn", "2e", 0.7692, 0.25, 0.6714], ["Br", "2e", 0.5343, 0.25, 0.408], ["Br", "2e", 0.5888, 0.25, 0.8698], ["Br", "4f", -0.0157, 0.4937, 0.28]], "relaxed_in": "r²SCAN+U+rVV10 (U = 1.7 eV on Mn)", "starting_structure": "a calculated one, made by putting other elements into a structure from the Materials Project or the Crystallography Open Database and relaxing it with the learned potential PET-OMat"}, "ground_state": {"method": "r²SCAN+U+rVV10", "program": "dft", "energy_above_hull_meV_per_atom": 60, "magnetic_order": "antiferromagnetic"}, "notes_on_the_results": {"notes": ["Every transition is moved up by 0.60 eV, which makes the least direct gap 4.62 eV, as in HSE06. That is also its band gap.", "The transition across r²SCAN+U+rVV10's least direct gap, at Γ, is allowed: its Kane energy 2|p|²/m is 1.17 eV, as a mean over polarisations.", "Some polarisation reaches 1 per μm at 4.65 eV, and at 5.11 eV all of them do, a spread of 0.45 eV. The first polarisation lies along b and the last nearly perpendicular to the ab plane, 90° apart.", "Up to 12 eV, the mean ε₂, smoothed by 0.1 eV, has peaks of 2.6 at 6.2 eV, 4.8 at 8.2 eV and 4.2 at 9.6 eV."]}, "run_times": {"this_property": ["HSE06 single point with band energies (14 atoms, 18 k-points, bands at 6 k-points, spin-polarised): 53 s on 16 vCPUs (Intel Xeon).", "r²SCAN+U+rVV10 single point with independent-particle optics (14 atoms, 90 k-points, 149 bands, k·p interpolation between the k-points, spin-polarised): 3.5 min on 16 vCPUs (Intel Xeon).", "r²SCAN+U+rVV10 single point with independent-particle optics (14 atoms, 90 k-points, 1 k-point for the optics, 48 empty bands, spin-polarised): 90 s on 16 vCPUs (Intel Xeon).", "Together these used 95 vCPU-minutes."]}}